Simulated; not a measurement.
{"formula": "Pd8As", "space_group": "I4/mmm", "property": "electric field gradients and quadrupole couplings", "method": {"name": "r²SCAN", "program": "dft", "known_error": "In our tests on 74 crystals, 83 quadrupole couplings of various elements lay typically 10% from the measured ones, and within 25% four times in five, though small ones can be far off."}, "notes": ["The gradients are for atoms at rest. Vzz is the tensor's principal value of largest size. A coupling is the size of eQVzz/h, for the isotope's tabulated quadrupole moment Q (Stone, IAEA, INDC(NDS)-0833, 2021). A site's number counts its element's sites in the structure's order."], "caution": "Some of these results are doubtful; see the notes after them.", "structure": {"cell": {"a": 8.219, "c": 3.98}, "sites": [["Pd", "8h", 0.3345, 0.3345, 0], ["Pd", "8i", 0.3305, 0, 0], ["As", "2a", 0, 0, 0]], "relaxed_in": "r²SCAN", "starting_structure": "a guess, made by putting other elements into a known structure and scaling its cell"}, "values": {"sites": {"Pd1": {"Vzz_1e21_V_per_m2": null}, "Pd2": {"Vzz_1e21_V_per_m2": null}, "As": {"Vzz_1e21_V_per_m2": 1.2, "asymmetry": 0.0, "Vzz_axis": "along c", "isotope": "75As", "quadrupole_coupling_size_MHz": 9.01, "highest_NQR_line_MHz": 4.51}}}, "ground_state": {"method": "r²SCAN", "program": "dft", "energy_above_hull_meV_per_atom": 69, "magnetic_order": "none"}, "notes_on_the_results": {"notes": ["In 10²¹ V/m², Vzz comes out as −2.64 (asymmetry 0.07) at Pd1 and +2.94 (asymmetry 0.14) at Pd2. That isn't given as a value, since it's what is left of large parts that cancel, on which our codes have disagreed.", "By Löwdin's projections, As's p orbital along the axis of Vzz holds 1.08 electrons, and the two across it 1.09 each on average. These counts move charge from anions to cations, so they compare only between sites with like neighbours, and to about 0.03 electron. In our tests an imbalance of under 0.2 electron followed the gradient poorly."]}, "run_times": {"this_property": ["r²SCAN single point with electric field gradients (9 atoms, 3,000 k-points): 17 s on 16 vCPUs (AMD EPYC).", "r²SCAN single point with electric field gradients (9 atoms, 1,536 k-points): 34 s on 4 vCPUs (AMD EPYC).", "r²SCAN single point (9 atoms, 648 k-points): 29 s on 4 vCPUs (AMD EPYC).", "Together these used 8.7 vCPU-minutes."]}}